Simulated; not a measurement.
{"formula": "CdCO3", "space_group": "R-3c", "property": "relaxed structure and ground state", "method": {"name": "PBEsol", "program": "dft", "in_general": "The crystal is relaxed with density functional theory in a plane-wave PAW code, using PBEsol, a GGA functional, with spin. DFT starts from a learned potential's guess (PET-MAD or PET-OMat) where that lies near the starting structure, and from the starting structure too where the guess goes far. A few collinear magnetic orders are tried wherever a moment survives, and the relaxation keeps the starting symmetry unless such an order lowers it. All this is at 0 K, for perfectly ordered crystals, without zero-point energy, spin–orbit coupling, a Hubbard U or long-range dispersion forces."}, "values": {"volume_Å3_per_atom": 11.41, "density_g_per_cm3": 5.02, "formation_energy_eV_per_atom": -1.411, "band_gap_eV": 2.8, "least_direct_gap_eV": 3.73, "magnetic_order": "none"}, "structure": {"cell": {"a": 4.942, "c": 16.185}, "sites": [["Cd", "6b", 0, 0, 0], ["C", "6a", 0, 0, 0.25], ["O", "18e", 0.261, 0, 0.25]], "relaxed_in": "PBEsol", "starting_structure": "a measured one from the Crystallography Open Database", "before_relaxation": {"space_group": "R-3c", "cell": {"a": 4.92, "c": 16.298}, "sites": [["Cd", "6b", 0, 0, 0], ["C", "6a", 0, 0, 0.25], ["O", "18e", 0.2614, 0, 0.25]]}}, "measured": ["Measured at an unlisted temperature: a = 4.920 Å and c = 16.298 Å (American Mineralogist 46, 1283, 1961; COD 9000100). The relaxed volume is 0.2% larger. In the measured cell, the relaxed fractional coordinates put every atom within 0.01 Å of its measured place."], "notes_on_the_results": {"notes": ["Relaxed CdCO₃: space group R-3c, 10 atoms in the primitive cell, 11.41 Å³ per atom, 5.02 g/cm³", "Neighbours: Cd has 6 O at 2.29 Å [CdO₆ octahedron]. C has 3 O at 1.29 Å. O has 1 C at 1.29 Å and 2 Cd at 2.29 Å. The shortest Cd–Cd distance is 3.93 Å.", "Formation energy: −1.411 eV per atom, from hcp Cd (space group P6_3/mmc), graphite (space group P6_3/mmc) and O₂ molecules.", "Magnetism: no moments survive from a start with parallel spins.", "Band gap (PBEsol): 2.80 eV, indirect, from the zone-boundary point k = (0, 0.5, 1) to Γ. The least direct gap is 3.73 eV, at Γ. Here k is in the reciprocal axes of the conventional cell."]}, "run_times": {"this_calculation": ["PBEsol single point, 2 runs (10 atoms): 4 s (432 k-points) and 6 s (108 k-points, spin-polarised) on 4 vCPUs (AMD EPYC).", "PBEsol relaxation (10 atoms, 108 k-points, 4 steps): 8 s on 4 vCPUs (AMD EPYC).", "PBEsol single point with band energies, 3 runs (10 atoms, 108 k-points): from 2 s (bands at 20 k-points) to 3 s (bands at 90 k-points) on 4 vCPUs (AMD EPYC), summing to 7 s.", "Together these used 1.7 vCPU-minutes."]}}